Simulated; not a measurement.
{"formula": "Co2Rh4Ir3", "space_group": "C2/m", "property": "Bader charges", "method": {"name": "r²SCAN, with Bader's analysis of the density", "program": "our DFT code", "known_error": "In our tests on over 100 crystals, our DFT code's and VASP's mean charges of an element differed by 0.01 e in the median, and by about 0.3 e at most, in perchlorates, where our DFT code's match a calculation with all the electrons."}, "notes": ["Sites are numbered by element in the order of the structure's list, and are given only where an element's atoms differ by 0.05 e or more.", "A Bader charge is not an oxidation state: in a salt it's usually smaller, and in an alloy it also counts how the atoms share the space.", "Our own script averages the atoms' charges, and gives any maximum of the density on a bond between two like atoms of a non-metal or metalloid to those atoms.", "Electrons between the atoms, as in an electride, count as an atom's unless the density has a maximum there.", "The values leave out spin–orbit coupling.", "The remaining notes are on the crystal's structure and ground state.", "r²SCAN puts the magnetic metals Cr, Fe and Co too low in energy beside many of their compounds, so one that has been made can seem unstable, most of all where that element is among its competing phases.", "r²SCAN can give a metal moments that are too large, or that the real one lacks, and can choose the wrong order."], "values": {"mean_charges_e": {"Co": 0.5, "Rh": -0.04, "Ir": -0.28}, "charges_of_unlike_sites_e": {"Rh1": -0.07, "Rh2": -0.01}, "mean_basin_volumes_Å3": {"Co": 9.8, "Rh": 13.6, "Ir": 15.5}}, "structure": {"cell": {"a": 11.4, "b": 3.778, "c": 5.915, "beta": 109.03}, "sites": [["Co", "4i", 0.3374, 0, 0.9975], ["Rh", "4i", 0.2234, 0, 0.3228], ["Rh", "4i", 0.446, 0, 0.6662], ["Ir", "2a", 0, 0, 0], ["Ir", "4i", 0.1145, 0, 0.6775]], "relaxed_in": "r²SCAN", "starting_structure": "a calculated one from the Alexandria database"}, "ground_state": {"method": "r²SCAN", "program": "our DFT code", "energy_above_hull_meV_per_atom": 50, "magnetic_order": "antiferromagnetic"}, "run_times": {"this_property": ["Our DFT code, r²SCAN single point with Bader charges (18 atoms, 378 k-points, spin-polarised): 2.2 min on 16 vCPUs (AMD EPYC)."]}}